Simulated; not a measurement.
{"material": "rutile TiO₂ with 1 V for Ti and 1 N for O in 16 formula units, in the lowest arrangement found, stress-free", "wanted": "its permittivity, soft modes and gap, as a capacitor's dielectric", "series": ["rutile TiO₂ with 1 M for Ti and 1 N for O in 16 formula units, in the lowest arrangement found, stress-free: M changes", "rutile TiO₂ with n times 1 V for Ti and 1 N for O, in the lowest arrangement found, stress-free: the share changes"], "method": "Plane-wave PAW DFT in VASP 6.6.1 (a patched build, r10), at 0 K and without spin, in a neutral periodic cell, Ti₁₅VO₃₁N. It has a cutoff of 600 eV, mostly the GW potentials, a correction for Pulay stress, and 8 k-points, moved a quarter of a step off Γ. The learned potential PET-MAD relaxed all 8 distinct arrangements of the added and missing atoms. It then searched for distortions from 178 shaken starts, and PBEsol relaxed its lowest minimum. The arrangements had two searches, of which the second and longer favoured symmetric ones, and replaced the first only if PBEsol put it 3 meV per formula unit lower. Each functional relaxed the atoms and the lattice itself, and went on downhill wherever a vibration at Γ was unstable, alone or with a strain, whose stiffness was taken from the learned potential. So only distortions with this cell's period were tried. Force constants are by central differences: along all 141 directions in PBEsol, and along the soft and polar ones (18 in r²SCAN+rVV10 and 19 in the LDA) in the others, with PBEsol's between the rest. Optical permittivities and Born charges are by perturbation theory, which VASP doesn't have for meta-GGAs. So each permittivity that is labelled r²SCAN+rVV10 has that functional's structure and forces, but PBEsol's optical part and Born charges on that structure. For fields of 1 MV/cm, the atoms are relaxed at fixed strain under the field's forces on their zero-field Born charges, with the symmetry that the field leaves. Gaps are on a finer mesh through Γ. A hybrid's is for the r²SCAN+rVV10 structure, as PBEsol's gap there plus the hybrid's change from it on a coarse mesh. The dielectric-dependent hybrid is PBE0 with its share of exact exchange set to 1 over PBEsol's mean optical permittivity there.", "definitions": "Permittivities are relative and at fixed strain, for one domain with classical ions at 0 K, and have no part from moving walls, hopping defects or carriers. a, b and c are the conventional axes of the ideal rutile structure, as this cell deforms them. Where it shears them, values along a, b and c are along the three perpendicular directions that lie nearest to them. A mean is a third of the trace. A numerical range is for every force constant being 0.1 eV/Å² stiffer or softer, and a permittivity is given as over a value where a direction that carries a dipole is too flat to resolve. The permittivity between two fields is the change in electric displacement over the change in field, each applied to the relaxed cell. An axis's soft mode is the lowest transverse vibration that gives at least a tenth of the ions' permittivity along it, or else the one that gives most. Where several give about a tenth, a slight change in the forces can change which that is. A negative frequency is an imaginary one. A polar distortion is one that allows a polarisation which the ions on their ideal sites wouldn't, and may be only a dopant's off-centring. Shifts are from the nearest ideal sites, less the anions' mean shift. Their polarisation has no part from the electrons, and includes that of the atoms that move around a dopant or vacancy, which isn't ferroelectricity. Space groups hold within 0.012 Å, and coordinations are Hoppe's effective ones. A cell's framework is the bonds of the cations on Ti's sites, up to 1.3 times each one's mean length. The cell counts as its phase while it keeps most of the ideal framework's bonds, gains few others, and keeps roughly its shape, so it may be tilted, distorted, or rebuilt around a dopant.", "known_errors": ["Against measurements, where the first method is judged by marks that were set beforehand. In these checks alone, a cell with any polar distortion counts as having a 1/ε of 0, since none of the measured crystals is ferroelectric.", "1/ε of rutile, anatase, SnO₂ and GeO₂ at room temperature, in r²SCAN+rVV10, PBEsol and the LDA: 7 values are off by a mean 27%, 31% and 21%, or with signs −23%, −31% and −19% (mark 20%). That misses.", "1/ε of rutile, titanates and BaZrO₃ under 50 K, in r²SCAN+rVV10, PBEsol and the LDA: 6 values are off by a mean 32%, 49% and 31%, or with signs −27%, −49% and −2.7% (mark 20%). That misses.", "1/ε between undoped oxides or their axes, in r²SCAN+rVV10, PBEsol and the LDA: 20 changes are off by 23%, 24% and 26% of their mean size (mark 50%); the sign is right in 20, 20 and 20 of 20 (mark 80%). That passes. Scored again afterwards, with each polar cell's own permittivity: 20 changes are off by 24%, 26% and 26% of their mean size; the sign is right in 20, 19 and 20 of 20.", "1/ε with doping or alloying, in rutile, perovskites and MgO, where Al in rutile has only a sign, in r²SCAN+rVV10, PBEsol and the LDA: 7 changes are off by 132%, 122% and 136% of their mean size (mark 50%); the sign is right in 8, 5 and 7 of 10 (mark 80%). That misses. Scored again afterwards, with each polar cell's own permittivity: 7 changes are off by 62%, 72% and 63% of their mean size; the sign is right in 8, 6 and 7 of 10.", "SrTiO₃'s permittivity between ±1 MV/cm at room temperature, from a fit that is probably extrapolated, and which of two directions in rutile a field lowers more, in r²SCAN+rVV10, PBEsol and the LDA: 1 value is off by 39%, 54% and 17%, or with signs 39%, 54% and 17% (mark 30%); the sign is right in 1, 1 and 1 of 1 (mark 100%). That misses.", "Undoped oxides' soft modes at room temperature, in r²SCAN+rVV10, PBEsol and the LDA: 11 values are off by a mean 17%, 27% and 15%, or with signs −14%, −27% and −9% (mark 15%). That misses.", "Undoped oxides' lattice constants at room temperature, in r²SCAN+rVV10, PBEsol and the LDA: 12 values are off by a mean 0.2%, 0.3% and 1.2%, or with signs −0.2%, −0.3% and −1.2% (mark 0.5%). That passes.", "Undoped oxides' optical permittivity, which for the first method is PBEsol's on its structure, in r²SCAN+rVV10, PBEsol and the LDA: 7 values are off by a mean 15%, 16% and 15%, or with signs 15%, 16% and 15% (mark 10%). That misses.", "Undoped oxides' gaps, mostly optical ones, in HSE06, the dielectric-dependent hybrid, r²SCAN+rVV10, PBEsol and the LDA: 18 values are off by a mean 8%, 6%, 29%, 42% and 40%, or with signs −2.6%, 3.0%, −29%, −42% and −40% (mark 10%); 11 changes are off by 38%, 20%, 38%, 48% and 43% of their mean size (mark 50%); the sign is right in 10, 11, 10, 9 and 10 of 11 (mark 80%). That passes.", "Undoped rutile TiO₂ is much too soft here. Its permittivity in r²SCAN+rVV10 is about 270 along a and 440 along c, against a measured 90 and 167 at room temperature, and 115 and 251 at 4 K (Samara and Peercy). So it probably turns polar too readily with strain or dopants. In PBEsol even the stress-free crystal distorts, by its vibration at (½, ½, ¼), which the real one doesn't.", "A ferroelectric cell's permittivity is that of one frozen domain. So a dopant or strain that makes it more polar can lower it here, and yet raise it at room temperature, by bringing the Curie point nearer. No such permittivity has a check against measurements.", "A finer k-mesh moved a soft mode's force constant by up to 0.1 eV/Å² in rutile, anatase and SrTiO₃, which is about 3% of a permittivity of 100, and 30% of one of 1,000. Equivalent axes can differ by as much. Four cases were repeated whole on finer meshes, which moved their gaps by under 1%.", "In the first 63 repeats in Quantum ESPRESSO, with other potentials, PBEsol's 1/ε differed by a median 3%. Soft crystals differed more: KTaO₃'s permittivity was about 330 here and 2,500 there, and BaO's 109 and 75.", "A doped cell is one arrangement, and not an average over them. So the arrangement, and the cell's shape, can decide the sign of a change, and of a trend with the share.", "The learned potential slightly favours polar forms. Of the first 135 cells that were searched again from another seed, two ended lower, by 1 and 4 meV per formula unit. "], "doubts": ["Some of these results are doubtful; see the notes after them."], "static_permittivity_along_a_b_c": {"r²SCAN+rVV10": [205, 205, 315], "PBEsol": [201, 201, 298], "LDA": [151, 151, 253]}, "mean_static_permittivity": {"r²SCAN+rVV10": 241, "PBEsol": 233, "LDA": 185}, "principal_static_permittivities": {"r²SCAN+rVV10": [164, 245, 315], "PBEsol": [169, 215, 317], "LDA": [137, 165, 253]}, "optical_permittivity_along_a_b_c": {"PBEsol on the r²SCAN+rVV10 structure": [7.51, 7.51, 8.86], "PBEsol": [7.43, 7.43, 8.73], "LDA": [7.6, 7.6, 8.95]}, "along c (the most polarisable axis in PBEsol)": {"static_permittivity's_numerical_range": {"r²SCAN+rVV10": [293, 341], "PBEsol": [278, 322], "LDA": [239, 268]}, "permittivity_between_fields_of_±1_MV_per_cm": {"r²SCAN+rVV10": 249, "PBEsol": 326, "LDA": 223}, "polarisation_gained_in_each_field_uC_per_cm2": {"r²SCAN+rVV10": [18.51, 25.4], "PBEsol": [15.81, 41.77], "LDA": [16.9, 22.4]}, "energy_stored_in_each_field_J_per_cm3": {"r²SCAN+rVV10": [8.08, 11.27], "PBEsol": [6.79, 16.97], "LDA": [7.63, 10.72]}}, "soft_mode_along_a_b_c_per_cm": {"r²SCAN+rVV10": [61, 61, 78], "PBEsol": [63, 63, 91], "LDA": [73, 73, 88]}, "its_share_of_the_ions'_permittivity": {"r²SCAN+rVV10": [0.26, 0.26, 0.2], "PBEsol": [0.21, 0.21, 0.18], "LDA": [0.12, 0.12, 0.13]}, "the_cell's_lowest_and_highest_optical_vibration_per_cm": {"PBEsol": [63, 962]}, "gap_eV": {"r²SCAN+rVV10": 1.96, "PBEsol": 1.68, "LDA": 1.6, "HSE06": 3.18, "dielectric-dependent hybrid": 2.77}, "dielectric-dependent_hybrid's_share_of_exact_exchange": 0.126, "space_group": {"r²SCAN+rVV10": "Cm, whose arrangement is itself polar", "PBEsol": "Cm, whose arrangement is itself polar", "LDA": "Cm, whose arrangement is itself polar"}, "a_b_c_A": {"r²SCAN+rVV10": [4.588, 4.588, 2.949], "PBEsol": [4.597, 4.597, 2.938], "LDA": [4.554, 4.554, 2.916]}, "angles_deg": {"r²SCAN+rVV10": [90.1, 90.1, 89.7], "PBEsol": [90.1, 90.1, 89.7], "LDA": [90.1, 90.1, 89.7]}, "volume_per_formula_unit_A3": {"r²SCAN+rVV10": 31.03, "PBEsol": 31.04, "LDA": 30.24}, "mean_polar_shift_of_Ti_along_a_b_c_A": {"r²SCAN+rVV10": [-0.007, -0.007, 0.039], "PBEsol": [-0.008, -0.008, 0.069], "LDA": [-0.007, -0.007, 0.037]}, "polarisation_of_the_ions'_shifts_by_formal_charges_uC_per_cm2": {"r²SCAN+rVV10": 11.9, "PBEsol": 17.6, "LDA": 11.5}, "what_explains_them_in_r²SCAN+rVV10": {"by_element": {"Ti": {"mean_bond_A": 1.952, "shortest_bond_A": 1.829, "coordination": 5.9, "largest_shift_A": 0.13, "mean_PBEsol_born_charge_along_a_b_c_e": [6.24, 6.24, 7.56]}, "V": {"mean_bond_A": 1.821, "shortest_bond_A": 1.642, "coordination": 4.3, "largest_shift_A": 0.24, "mean_PBEsol_born_charge_along_a_b_c_e": [5.51, 5.51, 5.71]}, "O": {"largest_shift_A": 0.07, "mean_PBEsol_born_charge_along_a_b_c_e": [-3.12, -3.12, -3.74]}, "N": {"largest_shift_A": 0.09, "mean_PBEsol_born_charge_along_a_b_c_e": [-2.4, -2.4, -3.22]}}, "framework's_bonds": {"ideal": 96, "lost": 0, "new": 0}, "valence_edge": {"over_the_mean_potential_at_the_oxygen_cores_eV": 122.86, "elements'_shares": {"O": 0.86, "N": 0.06}}, "conduction_edge": {"over_the_mean_potential_at_the_oxygen_cores_eV": 124.81, "elements'_shares": {"V": 0.48, "Ti": 0.44, "O": 0.07}}}, "changes": {"from": "rutile TiO₂, stress-free", "1000 over the mean static permittivity": {"r²SCAN+rVV10": 1.0, "PBEsol": 2.2, "LDA": 1.3, "methods_agree_on_the_sign": "yes"}, "the permittivity between fields of ±1 MV/cm along the most polarisable axis": {"r²SCAN+rVV10": -55.0, "PBEsol": -89.0, "LDA": -49.0, "methods_agree_on_the_sign": "yes"}, "the gap, in eV": {"r²SCAN+rVV10": -0.25, "PBEsol": -0.19, "LDA": -0.24, "HSE06": -0.22, "dielectric-dependent hybrid": -0.23, "methods_agree_on_the_sign": "yes"}}, "r²SCAN+rVV10_structure": {"cell_A": [[4.595, 4.595, 5.888], [4.607, 4.607, -5.906], [-4.568, 4.581, -5.897]], "fractional_positions": {"Ti": "0.1367 0.3670 0.0000; 0.0019 0.0018 0.0000; 0.1270 0.8742 0.5015; 0.0034 0.4966 0.5033; 0.3744 0.6244 0.4988; 0.2514 0.2481 0.5008; 0.6255 0.3757 0.4985; 0.5001 0.9999 0.4967; 0.8756 0.1232 0.5012; 0.2414 0.7410 0.0000; 0.6355 0.8728 0.0000; 0.4976 0.4968 0.0000; 0.8735 0.6174 0.0000; 0.7529 0.2539 0.0000; 0.7506 0.7488 0.4992", "V": "0.3841 0.1000 0.0000", "O": "0.0971 0.0994 0.5007; 0.2247 0.2780 0.6992; 0.4731 0.0283 0.6959; 0.0275 0.4732 0.3056; 0.0958 0.5960 0.0000; 0.2751 0.2231 0.3040; 0.1587 0.1491 0.0000; 0.3460 0.3576 0.0000; 0.5927 0.1013 0.0000; 0.0238 0.9725 0.8038; 0.2764 0.7270 0.8040; 0.1514 0.6538 0.5014; 0.3470 0.8494 0.4989; 0.5266 0.4745 0.8045; 0.2199 0.7763 0.1962; 0.4019 0.4029 0.5007; 0.5964 0.6001 0.4993; 0.7769 0.2240 0.8051; 0.4724 0.5311 0.1960; 0.6500 0.1552 0.4986; 0.8481 0.3482 0.5011; 0.7221 0.2790 0.1955; 0.9718 0.0291 0.1949; 0.7219 0.7788 0.6944; 0.9710 0.5271 0.6960; 0.5254 0.9772 0.3008; 0.7772 0.7242 0.3041; 0.6524 0.6550 0.0000; 0.8496 0.8487 0.0000; 0.9005 0.4022 0.0000; 0.9012 0.9036 0.4993", "N": "0.3938 0.9127 0.0000"}}, "notes_on_the_results": {"doubts": ["In PBEsol a field of 1 MV/cm seems to switch the cell to another polarisation or form, which may even lie slightly lower, so the permittivity between the fields includes that jump, and may not be reversible.", "In r²SCAN+rVV10, PBEsol and the LDA the cell is polar, so its permittivity may be a frozen ferroelectric's, and far from that at room temperature."]}, "run_times": ["a search with the learned potential PET-MAD, 3 runs (48 atoms): 157 to 277 s each on 16 vCPUs (AMD EPYC, Intel Xeon).", "a search with the learned potential PET-MAD, 3 runs (48 atoms): 218 to 445 s each on 32 vCPUs (AMD EPYC, Intel Xeon).", "PBEsol relaxation in VASP, 9 runs (48 atoms): 218 to 1,050 s each on 32 vCPUs (AMD EPYC, Intel Xeon).", "PBEsol forces on displaced atoms in VASP, 21 runs (48 atoms): 1,498 to 3,158 s each on 32 vCPUs (AMD EPYC, Intel Xeon).", "r²SCAN+rVV10 relaxation in VASP, 4 runs (48 atoms): 576 to 1,723 s each on 32 vCPUs (AMD EPYC).", "PBEsol permittivity and Born charges by perturbation theory in VASP, 3 runs (48 atoms): 2,443 to 5,931 s each on 32 vCPUs (AMD EPYC, Intel Xeon).", "r²SCAN+rVV10 forces on displaced atoms in VASP, 13 runs (48 atoms): 923 to 1,784 s each on 32 vCPUs (AMD EPYC, Intel Xeon).", "r²SCAN+rVV10 relaxation under constant forces in VASP, 5 runs (48 atoms): 1,584 to 4,484 s each on 32 vCPUs (AMD EPYC, Intel Xeon).", "r²SCAN+rVV10 levels on a fine mesh in VASP (48 atoms): 1,291 s on 32 vCPUs (Intel Xeon).", "PBEsol relaxation under constant forces in VASP, 3 runs (48 atoms): 576 to 1,237 s each on 32 vCPUs (AMD EPYC, Intel Xeon).", "PBEsol levels on a fine mesh in VASP, 4 runs (48 atoms): 920 to 1,061 s each on 32 vCPUs (AMD EPYC, Intel Xeon).", "LDA relaxation in VASP, 3 runs (48 atoms): 168 to 1,065 s each on 32 vCPUs (AMD EPYC).", "LDA forces on displaced atoms in VASP, 6 runs (48 atoms): 398 to 2,905 s each on 32 vCPUs (AMD EPYC).", "LDA permittivity and Born charges by perturbation theory in VASP (48 atoms): 3,249 s on 32 vCPUs (AMD EPYC).", "LDA relaxation under constant forces in VASP, 2 runs (48 atoms): 618 to 1,189 s each on 32 vCPUs (AMD EPYC, Intel Xeon).", "LDA levels on a fine mesh in VASP (48 atoms): 754 s on 32 vCPUs (Intel Xeon).", "HSE06 single point in VASP, 3 runs (48 atoms): 1,456 to 2,060 s each on 32 vCPUs (AMD EPYC, Intel Xeon).", "dielectric-dependent hybrid single point in VASP (48 atoms): 1,713 s on 32 vCPUs (AMD EPYC)."]}